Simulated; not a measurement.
{"formula": "YScCr2Si2C", "space_group": "Cm", "property": "Bader charges", "method": {"name": "r²SCAN, with Bader's analysis of the density", "program": "our DFT code", "known_error": "In our tests on over 100 crystals, our DFT code's and VASP's mean charges of an element differed by 0.01 e in the median, and by about 0.3 e at most, in perchlorates, where our DFT code's match a calculation with all the electrons."}, "notes": ["Sites are numbered by element in the order of the structure's list, and are given only where an element's atoms differ by 0.05 e or more.", "A Bader charge is not an oxidation state: in a salt it's usually smaller, and in an alloy it also counts how the atoms share the space.", "Our own script averages the atoms' charges, and gives any maximum of the density on a bond between two like atoms of a non-metal or metalloid to those atoms.", "Electrons between the atoms, as in an electride, count as an atom's unless the density has a maximum there.", "The remaining notes are on the crystal's structure and ground state.", "r²SCAN puts the magnetic metals Cr, Fe and Co too low in energy beside many of their compounds, so one that has been made can seem unstable, most of all where that element is among its competing phases.", "r²SCAN can give a metal moments that are too large, or that the real one lacks, and can choose the wrong order."], "values": {"mean_charges_e": {"Y": 1.69, "Sc": 1.63, "Cr": 0.53, "Si": -1.29, "C": -1.8}, "charges_of_unlike_sites_e": {"Si1": -1.27, "Si2": -1.32}, "mean_basin_volumes_Å3": {"Y": 14.5, "Sc": 11.3, "Cr": 12.4, "Si": 22.1, "C": 15.0}}, "structure": {"cell": {"a": 10.531, "b": 3.779, "c": 6.822, "beta": 125.99}, "sites": [["Y", "2a", 0, 0, 0], ["Sc", "2a", 0.1382, 0, 0.5812], ["Cr", "2a", 0.3666, 0, 0.2146], ["Cr", "2a", 0.7769, 0, 0.3767], ["Si", "2a", 0.4322, 0, 0.62], ["Si", "2a", 0.7073, 0, 0.9597], ["C", "2a", 0.5749, 0, 0.308]], "relaxed_in": "r²SCAN", "starting_structure": "a calculated one from the Open Quantum Materials Database"}, "ground_state": {"method": "r²SCAN", "program": "our DFT code", "energy_above_hull_meV_per_atom": 38, "magnetic_order": "antiferromagnetic"}, "run_times": {"this_property": ["Our DFT code, r²SCAN single point with Bader charges (14 atoms, 480 k-points, spin-polarised): 56 s on 16 vCPUs (AMD EPYC)."]}}